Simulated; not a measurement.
{"formula": "U(HPO3)2", "space_group": "P-3m1", "property": "phonon spectrum", "method": {"name": "harmonic phonons by finite displacements in r²SCAN+rVV10", "program": "The DFT code for the forces and phonopy 4.13 for the interpolation, with our own scripts for the force constants and sums", "known_error": "Our tests against measurement had no spectrum whose electrons changed their state."}, "notes": ["The vibrations are calculated without spin–orbit coupling, which can shift them with such heavy atoms.", "The remaining notes are on the crystal's structure and ground state.", "A partly filled 5f shell has several states in r²SCAN, and a calculation can end in one that is up to 0.1 eV per atom above the lowest, with another gap and another ranking of the magnetic orders.", "The ground state's moments on uranium are the spins alone, without the orbital moments that spin–orbit coupling brings. The real moments on uranium, and their order, may be quite different, or they may vanish.", "r²SCAN puts the filled 5f levels of uranium too high and the empty ones too low, so the real gap may be much wider than r²SCAN's, as it was by 1.5 to 2 eV in our tests of three dioxides.", "With spin–orbit coupling a gap in r²SCAN+rVV10 is usually too narrow, so it needn't be nearer the real one than the gap without.", "r²SCAN+rVV10 can choose the wrong magnetic order, or give one to a crystal that really has none."], "caution": "Some of these results are doubtful; see the notes after them.", "values": {"has_imaginary_modes": null, "highest_frequency_cm-1": null, "mean_frequency_cm-1": null, "zero_point_energy_meV_per_atom": null, "vibrational_entropy_J_per_K_mol_atoms": null, "isochoric_heat_capacity_J_per_K_mol_atoms": null}, "structure": {"cell": {"a": 5.768, "c": 5.17}, "sites": [["U", "1a", 0, 0, 0], ["H", "2d", "1/3", "2/3", 0.4046], ["P", "2d", "1/3", "2/3", 0.675], ["O", "6i", 0.1873, 0.8127, 0.7615]], "relaxed_in": "r²SCAN+rVV10", "starting_structure": "a calculated one from the Open Quantum Materials Database"}, "ground_state": {"method": "r²SCAN+rVV10", "program": "dft", "energy_above_hull_meV_per_atom": 6, "magnetic_order": "antiferromagnetic"}, "notes_on_the_results": {"notes": ["The spectrum isn't settled, since shifts of the atoms by about 0.003 Å changed the energy or the moments by more than harmonic forces allow.", "So the following numbers, which the forces give all the same, don't count as values. They may be far off, and show neither that the crystal is stable nor that it would distort. They were found by frozen waves at 6 distinct wavevectors, interpolated by phonopy from a superlattice that is at least 10 Å across. Its magnetic state has less symmetry than its space group, as has any distortion that comes with it, which can split modes, and where it makes two kinds of one named point, the softer is listed. The lowest mode is 260i cm⁻¹ at M.", "At Γ the optical modes are at 42i, 15i, 16, 134, 151, 159, 215, 220, 224, 245, 246, 267, 414, 435, 438, 439, 514, 533, 954, 967, 995, 1005, 1027, 1044, 1047, 1056, 1081, 1114, 2500 and 2501 cm⁻¹. That is without the field of a longitudinal wave, with which the highest is 2505 cm⁻¹. The whole spectrum's top is 2506 cm⁻¹.", "On the zone's boundary, where a wave doubles the cell, the lowest mode at each point is 260i cm⁻¹ at M, 231i cm⁻¹ at L and 43 cm⁻¹ at A.", "With every imaginary mode, which is 7.1% of all, taken as a real one of the same size, the sums over the zone give a mean frequency of 628 cm⁻¹, a zero-point energy of 116.8 meV per atom, and at 298 K an entropy of 18.4 and a heat capacity of 14.9 J/(K·mol of atoms). The lowest gap in the spectrum runs from 348 to 371 cm⁻¹.", "The remaining notes are on the crystal's structure and ground state.", "In its magnetic order, a distortion strains the crystal by up to 1.3% and shifts atoms by up to 0.04 Å, which is averaged out in the structure that is given."]}, "run_times": {"this_property": ["r²SCAN+rVV10 single point, 92 runs (spin-polarised): from 78 s (22 atoms, 96 k-points) to 46 min (44 atoms, 48 k-points) on 16 vCPUs (AMD EPYC), summing to 30 h.", "PBEsol+U single point, 4 runs (22 atoms, spin-polarised): from 8 s (18 k-points, light settings) to 47 s (36 k-points) on 4 vCPUs (AMD EPYC), summing to 87 s.", "PBEsol+U search for the lowest filling of the orbitals, 2 runs (22 atoms, 8 k-points, spin-polarised, light settings): 7 to 35 s each on 4 vCPUs (AMD EPYC).", "PBEsol+U relaxation, 3 runs (22 atoms, spin-polarised): from 33 s (36 k-points, 2 steps) to 3.1 min (36 k-points, 20 steps) on 16 vCPUs (AMD EPYC), summing to 4.8 min.", "PBEsol+U single point with band energies, 2 runs (22 atoms, 120 k-points, spin-polarised): 26 s (bands at 45 k-points) and 30 s (bands at 85 k-points) on 16 vCPUs (AMD EPYC).", "PBEsol+U DFPT permittivity and Born charges with their ground state (22 atoms, 36 k-points, spin-polarised): 2.3 min on 16 vCPUs (AMD EPYC).", "phonopy, phonon spectrum and thermal properties from given force constants (11 atoms): 7 s on 4 vCPUs (AMD EPYC).", "Together these used 486 vCPU-hours."]}}